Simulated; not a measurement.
{"formula": "PoI2Br6", "space_group": "C2/c", "property": "Bader charges", "method": {"name": "r²SCAN+rVV10, with Bader's analysis of the density", "program": "our DFT code", "known_error": "In our tests on over 100 crystals, our DFT code's and VASP's mean charges of an element differed by 0.01 e in the median, and by about 0.3 e at most, in perchlorates, where our DFT code's match a calculation with all the electrons."}, "notes": ["Sites are numbered by element in the order of the structure's list, and are given only where an element's atoms differ by 0.05 e or more.", "A Bader charge is not an oxidation state: in a salt it's usually smaller, and in an alloy it also counts how the atoms share the space.", "Our own script averages the atoms' charges, and gives any maximum of the density on a bond between two like atoms of a non-metal or metalloid to those atoms.", "The values leave out spin–orbit coupling.", "The remaining notes are on the crystal's structure and ground state.", "Nearly all the compounds of Po from which the hull is built are copies of like elements' compounds, so a missing competing phase is likelier than usual.", "The ground state's two gaps alone don't show whether spin–orbit coupling has inverted the bands.", "Without spin–orbit coupling, the gap in r²SCAN+rVV10 of a compound of Pb, Bi or Po can be far wider than the real one, as it is in PbTe and Bi₂Te₃.", "With spin–orbit coupling a gap in r²SCAN+rVV10 is usually too narrow, unless the bands are inverted, so it needn't be nearer the real one than the gap without."], "structure": {"cell": {"a": 13.975, "b": 12.98, "c": 7.656, "beta": 98.29}, "sites": [["Po", "4e", 0, 0.0898, 0.25], ["I", "8f", 0.1361, 0.4996, 0.6566], ["Br", "8f", 0.1111, 0.0763, 0.9722], ["Br", "8f", 0.12, 0.2258, 0.4097], ["Br", "8f", 0.132, 0.3524, 0.9037]], "relaxed_in": "r²SCAN+rVV10", "starting_structure": "a guess, made by putting other elements into another crystal's structure, with its cell estimated from like compounds, by learned potentials and a fit to DFT's volumes"}, "values": {"mean_charges_e": {"Po": 1.62, "I": 0.24, "Br": -0.35}, "charges_of_unlike_sites_e": {"Br1": -0.45, "Br2": -0.37, "Br3": -0.22}, "mean_basin_volumes_Å3": {"Po": 22.0, "I": 42.1, "Br": 38.5}}, "ground_state": {"method": "r²SCAN+rVV10", "program": "our DFT code", "energy_above_hull_meV_per_atom": 33, "magnetic_order": "none"}, "run_times": {"this_property": ["Our DFT code, r²SCAN+rVV10 single point with Bader charges (18 atoms, 75 k-points): 11 s on 16 vCPUs (AMD EPYC)."]}}